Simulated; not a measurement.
{"formula": "Sr2IrC", "space_group": "Immm", "property": "Mössbauer parameters", "of": {"nucleus": "193Ir"}, "method": {"name": "r²SCAN+rVV10", "program": "dft", "known_error": "These runs use's own PAW data, which differ from the ground state's."}, "notes": ["Spin–orbit coupling is left out, which can move the gradients at and beside Ir. In our tests it moved some heavy elements' by next to nothing, and Bi's in Bi₂Se₃ by over half."], "values": {"sites": {"Ir": {"isomer_shift_mm_per_s": 1.95, "quadrupole_splitting_mm_per_s": -13.8, "Vzz_1e21_V_per_m2": -89.5, "asymmetry": 0.01, "Vzz_axis": "along a (towards a neighbouring C)"}}}, "structure": {"cell": {"a": 3.849, "b": 4.021, "c": 15.122}, "sites": [["Sr", "4i", 0, 0, 0.382], ["Ir", "2a", 0, 0, 0], ["C", "2b", 0, 0.5, 0.5]], "relaxed_in": "r²SCAN+rVV10", "starting_structure": "a calculated one from the Open Quantum Materials Database"}, "ground_state": {"method": "r²SCAN+rVV10", "program": "dft", "energy_above_hull_meV_per_atom": 16, "magnetic_order": "none"}, "notes_on_the_results": {"notes": ["The parameters are for atoms at rest. Velocities are for the γ ray of 73 keV. The splitting has the sign of eQVzz, for the ground level's tabulated quadrupole moment Q of +751 mb (Stone, IAEA, INDC(NDS)-0833, 2021).", "By Löwdin's projections in the DFT code, Ir's d orbitals hold 7.83 electrons, and dxy + dx²−y² − (dxz + dyz)/2 − dz² is +0.75, with z along the axis of Vzz. These counts move charge from anions to cations, so they compare only between sites with like neighbours, and to about 0.03 electron. A positive imbalance makes Vzz more positive, but uneven p orbitals, which aren't counted, often outweigh it.", "The isomer shift is against Ir metal, from the density at the nucleus by a straight line that is fitted to the measured shifts of 7 sites. So few sites make the known error itself unsure, and five of them are complex ions, which we calculated in salts of our own choice."]}, "run_times": {"this_property": ["r²SCAN+rVV10 single point with electric field gradients (4 atoms, 9,000 k-points): 2.4 min on 4 vCPUs (Intel Xeon).", "r²SCAN+rVV10 single point with electric field gradients on a coarser k-mesh as a check (4 atoms, 3,456 k-points): 78 s on 4 vCPUs (Intel Xeon).", "r²SCAN+rVV10 single point (4 atoms, 1,944 k-points): 12 s on 16 vCPUs (Intel Xeon).", "Together these used 18 vCPU-minutes."]}}